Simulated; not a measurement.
{"formula": "Zr2N2S", "space_group": "P-3m1", "property": "electric field gradients and quadrupole couplings", "method": {"name": "r²SCAN", "program": "dft", "known_error": "In our tests on 74 crystals, 83 quadrupole couplings of various elements lay typically 10% from the measured ones, and within 25% four times in five, though small ones can be far off."}, "notes": ["The gradients are for atoms at rest. Vzz is the tensor's principal value of largest size. A coupling is the size of eQVzz/h, for the isotope's tabulated quadrupole moment Q (Stone, IAEA, INDC(NDS)-0833, 2021).", "The remaining notes are on the crystal's structure and ground state.", "A real form can lie above another if it is made at high pressure or temperature. DFT can also misrank two forms, as r²SCAN puts rutile above anatase, and hcp Co above bcc."], "values": {"sites": {"Zr": {"Vzz_1e21_V_per_m2": 4.44, "asymmetry": 0.0, "isotope": "91Zr", "quadrupole_coupling_size_MHz": 18.9, "highest_NQR_line_MHz": 5.67}, "N": {"Vzz_1e21_V_per_m2": -0.63, "asymmetry": 0.0, "Vzz_axis": "along c (towards a neighbouring Zr)", "isotope": "14N", "quadrupole_coupling_size_MHz": 0.313, "highest_NQR_line_MHz": 0.235}, "S": {"Vzz_1e21_V_per_m2": 2.63, "asymmetry": 0.0, "isotope": "33S", "quadrupole_coupling_size_MHz": 4.42, "highest_NQR_line_MHz": 2.21}}}, "structure": {"cell": {"a": 3.618, "c": 6.439}, "sites": [["Zr", "2d", "1/3", "2/3", 0.296], ["N", "2d", "1/3", "2/3", 0.6342], ["S", "1a", 0, 0, 0]], "relaxed_in": "r²SCAN", "starting_structure": "a measured one from the Crystallography Open Database"}, "ground_state": {"method": "r²SCAN", "program": "dft", "energy_above_hull_meV_per_atom": 11, "magnetic_order": "none"}, "notes_on_the_results": {"notes": ["By Löwdin's projections, N's p orbital along the axis of Vzz holds 1.42 electrons, and the two across it 1.41 each on average. These counts move charge from anions to cations, so they compare only between sites with like neighbours, and to about 0.03 electron. In our tests an imbalance of under 0.2 electron followed the gradient poorly.", "The remaining notes are on the crystal's structure and ground state.", "The crystal lies 11 meV per atom above another structure of this formula, a measured one (COD 4124514) in space group P6_3/mmc.", "At its size, the gap in r²SCAN is typically 20 to 40% too narrow, by our tests, and can be under half the real one."]}, "run_times": {"this_property": ["r²SCAN single point with electric field gradients (5 atoms, 600 k-points): 5 s on 4 vCPUs (AMD EPYC).", "r²SCAN single point (5 atoms, 600 k-points): 6 s on 4 vCPUs (AMD EPYC).", "Together these used 44 vCPU-seconds."]}}